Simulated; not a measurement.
{"material": "amorphous SiO₂/largely crystalline HfO₂ with an oxide layer of 50% Ba and 50% Mg, at 10.9×10¹⁴ cations/cm²", "family": "thinner and thicker dipole layers between amorphous silica and largely crystalline hafnia", "design": {"dopant": "Ba", "codopant": "Mg", "share": 50, "cations": 12}, "added_cations_1e14_per_cm2": {"Ba": 5.44, "Mg": 5.44}, "method": "Learned potentials made this structure. NEP89 quenched the two films, and PET-MAD relaxed them, and then, with every mass set to 25 u, melted the middle of the stack at 5000 K, held it at 3200 K for 4.5 ps, cooled it to 1400 K in 9 ps and then to 100 K, and relaxed it. r²SCAN at 500 eV (PAW, Γ point, dipole correction) then relaxed it for up to 12 steps, towards 0.12 eV/Å. Atoms tagged 0 stayed where the potentials put them, and those tagged 2 moved as one body. The undoped stacks' and crystalline oxides' values were calculated beforehand in the DFT code, with the same PAW files. A threshold shift is the vacuum step of a blank, which is the same stack with a layer of HfO₂, less this stack's. The blank's layer has as many cations as this one. What HSE06 adds to the blank is taken from a blank with eight. No cell was tested for whether bonds still join the silica to the hafnia.", "check_against_measurements": "At this dose the method failed its check. With La, Al and Y, mean shifts from the blank were 0.37 V off, where predicting no shift gives 0.29, though the three came out in the measured order. From the stack with no layer, which wasn't the check's zero, they were 0.20 V off. The measured values were interpolated or scaled from other doses, and the other elements and quantities are unchecked at this one. No measured shift was compared for Ba. Measured with Mg alone, in other stacks: −0.2 V (Ritzenthaler et al., ICICDT 2015) and −0.5 V (Sato et al., VLSI Symposium 2008), both at unknown doses.", "limits": "There is no silicon channel, gate metal or fixed charge, and the layer was put at the interface by hand. The potentials have no explicit long-range electrostatics. PET-MAD's energies favour large dipoles more than r²SCAN's do, so it probably exaggerates differences between layers. The slab's free faces can set its gap. The melt's height is fixed by an assumed volume for each oxide, which the added thickness mostly repeats.", "note": "This is one small glass. Its step scatters from glass to glass by 0.6 to 1.2 V, depending on the layer, so only the mean of many is a prediction. A state's shares are as the DFT code divides it among the atoms, and another division would give other shares.", "zero_of_the_shifts": "The blank only adds HfO₂ to HfO₂, which should shift nothing, yet its vacuum step lies 0.41 ± 0.05 V from that of the stack with no layer, for an unknown cause. So the zero of these shifts is unsure by about that much, and those from the blank were mostly more negative than the measured ones.", "threshold_shift_of_all_cells_V": {"mean": -1.386, "standard_error": 0.094, "cells": 127, "mean_from_the_stack_with_no_layer": -0.976}, "r2SCAN": {"vacuum_step_hafnia_less_silica_eV": -0.69, "slab_gap_eV": 3.421, "highest_filled_state_shares": {"O": 0.93, "Si": 0.02, "Hf": 0.03, "Ba": 0.01, "Mg": 0.01}, "lowest_empty_state_shares": {"O": 0.4, "Si": 0.0, "Hf": 0.59, "Ba": 0.01, "Mg": 0.0}, "threshold_shift_V": -0.86, "largest_force_left_eV_per_angstrom": 0.117, "dopants": {"Ba": {"effective_coordination_number": 6.74, "oxygen_bond_angstrom": 2.796, "share_of_its_oxygens_on_Si": 0.61, "share_of_its_oxygens_on_Hf": 0.45}, "Mg": {"effective_coordination_number": 4.13, "oxygen_bond_angstrom": 1.978, "share_of_its_oxygens_on_Si": 0.82, "share_of_its_oxygens_on_Hf": 0.32}}, "Si_O_Si_bridges": 37, "oxygens_on_one_Si": 22, "O_O_bonds": 0}, "structure_from_the_learned_potentials": {"cell_angstrom": [10.5, 10.5, 30.0], "elements": "O Si O Si O O O Si O O Si Si O O Si Si O Si O Si O O O O O O Si O O Si Si O Si O O O O O O O O O Si O Si Si Si Si O O O O O O O O Si Si O O O O Si Si O O Si O O O O Si O O Hf O Hf O O O O O O O Hf Hf O Hf O O O O O O O O O O O Hf O Hf O O O Hf Hf O Hf O Hf O O O O Hf O O O O O Hf Hf Hf O Hf O Hf O O O O O Hf Hf O Hf Hf Hf O Hf O Hf O Ba Mg O Mg O Ba O O O O O O O Ba Ba Mg Ba Ba O Mg Mg O Mg O", "tags": "100110101110011100010110001110011100100000011001011110001000101100111110121121111111111222122111222222212111222122212121222111112221211222211122111111111111111111111111", "positions_angstrom": [[7.719, 10.271, 10.462], [8.084, 5.656, 6.566], [2.458, 1.23, 7.762], [2.318, 1.886, 13.913], [4.045, 6.321, 9.959], [4.621, 7.228, 5.471], [2.522, 3.013, 9.811], [8.967, 0.831, 7.15], [3.498, 8.06, 12.118], [5.406, 9.177, 14.037], [1.681, 2.261, 11.023], [7.81, 8.662, 6.768], [7.625, 8.585, 8.401], [8.693, 7.443, 10.613], [3.16, 6.72, 11.304], [6.682, 9.258, 9.599], [8.011, 5.58, 8.194], [2.859, 3.557, 5.733], [8.404, 7.239, 6.239], [5.412, 9.046, 15.648], [5.014, 1.647, 7.209], [8.624, 9.07, 12.923], [1.402, 0.752, 14.658], [6.356, 9.006, 6.136], [0.539, 3.223, 7.931], [4.599, 8.04, 7.934], [5.534, 2.069, 11.338], [8.772, 5.162, 10.721], [6.85, 8.282, 16.0], [5.016, 5.669, 5.885], [3.93, 6.607, 8.361], [5.984, 8.32, 10.618], [1.242, 7.382, 9.178], [2.88, 5.503, 12.32], [9.648, 1.973, 6.202], [4.716, 5.544, 7.463], [1.09, 1.094, 10.025], [10.43, 6.488, 8.918], [6.643, 5.344, 5.801], [5.637, 10.237, 8.724], [2.336, 6.854, 8.118], [2.965, 3.714, 7.345], [6.07, 1.26, 8.356], [10.31, 6.288, 12.676], [10.462, 7.948, 16.877], [10.417, 3.417, 6.412], [4.815, 8.59, 6.405], [8.738, 10.093, 11.732], [9.85, 0.458, 8.445], [10.173, 9.802, 11.007], [6.944, 2.697, 12.029], [5.376, 0.598, 11.998], [1.664, 7.102, 10.689], [3.967, 4.629, 5.138], [7.546, 1.38, 7.709], [0.984, 8.976, 9.01], [7.858, 2.061, 13.22], [3.644, 0.997, 6.62], [3.87, 9.921, 6.19], [9.304, 4.615, 6.181], [4.408, 3.104, 11.618], [1.226, 3.705, 5.43], [8.906, 6.259, 9.456], [8.908, 6.407, 11.928], [8.76, 9.914, 6.363], [3.258, 1.998, 5.373], [0.298, 10.285, 9.591], [9.699, 8.868, 15.742], [6.047, 2.13, 9.718], [7.743, 6.405, 13.089], [2.243, 1.416, 12.285], [2.073, 2.758, 8.297], [6.249, 8.191, 19.035], [3.261, 9.086, 23.04], [10.323, 1.499, 20.489], [7.335, 3.438, 18.65], [1.508, 7.972, 23.326], [5.448, 5.306, 20.467], [1.194, 10.45, 20.593], [10.029, 3.631, 16.699], [5.141, 0.046, 16.185], [3.799, 0.139, 19.889], [7.295, 5.362, 16.247], [2.439, 2.446, 16.803], [3.181, 8.816, 20.632], [3.341, 5.413, 19.579], [10.128, 4.415, 19.236], [10.259, 0.059, 24.428], [8.508, 4.156, 24.854], [5.007, 4.156, 24.862], [5.157, 2.522, 21.146], [8.51, 1.35, 24.803], [1.511, 9.41, 24.852], [3.16, 7.544, 19.181], [8.678, 2.731, 21.19], [0.432, 1.79, 18.653], [10.258, 9.086, 23.039], [8.507, 9.408, 24.854], [5.008, 6.599, 24.805], [3.26, 5.306, 24.43], [10.256, 1.309, 22.844], [3.261, 0.055, 24.431], [1.506, 6.6, 24.797], [9.05, 0.016, 20.199], [1.505, 1.352, 24.801], [10.263, 8.933, 20.335], [10.332, 4.889, 21.114], [4.66, 5.71, 17.82], [6.759, 0.057, 24.431], [3.261, 3.836, 23.04], [8.507, 2.721, 23.328], [8.517, 8.023, 21.144], [6.755, 3.837, 23.041], [3.26, 1.309, 22.848], [5.009, 9.407, 24.858], [3.267, 1.911, 20.672], [6.753, 6.56, 22.849], [1.672, 5.404, 20.752], [6.756, 9.088, 23.038], [1.384, 2.707, 21.249], [10.258, 6.558, 22.844], [8.507, 7.972, 23.328], [6.757, 5.305, 24.432], [1.212, 3.5, 17.821], [3.235, 3.337, 19.327], [8.785, 4.863, 17.725], [5.015, 8.159, 21.264], [6.172, 6.946, 17.488], [1.511, 4.158, 24.854], [3.26, 6.56, 22.847], [5.012, 1.35, 24.807], [2.135, 5.3, 17.944], [8.51, 6.597, 24.798], [7.265, 4.894, 14.333], [6.914, 3.827, 20.498], [10.26, 3.834, 23.039], [5.009, 7.969, 23.329], [1.51, 2.72, 23.327], [10.26, 5.306, 24.427], [1.41, 8.037, 21.249], [6.821, 6.913, 20.565], [7.541, 6.138, 18.789], [5.008, 2.719, 23.331], [6.757, 1.311, 22.847], [9.642, 1.211, 15.904], [5.341, 0.686, 14.109], [8.927, 1.125, 12.372], [5.096, 9.103, 12.104], [5.442, 4.442, 14.298], [1.203, 8.739, 13.373], [8.234, 5.293, 21.064], [1.518, 7.956, 16.371], [8.533, 3.382, 13.906], [1.958, 3.476, 13.893], [3.883, 1.9, 14.345], [4.438, 7.999, 16.433], [7.203, 1.235, 14.41], [4.831, 3.211, 16.643], [6.551, 10.452, 20.476], [1.063, 4.727, 12.653], [8.895, 2.722, 10.075], [2.646, 10.444, 17.082], [10.451, 8.643, 18.399], [3.88, 4.015, 13.188], [2.969, 6.938, 17.189], [0.528, 3.299, 11.419], [8.173, 8.371, 14.61], [9.758, 6.498, 17.04]]}, "structure_after_r2SCAN": {"cell_angstrom": [10.5, 10.5, 30.0], "elements": "O Si O Si O O O Si O O Si Si O O Si Si O Si O Si O O O O O O Si O O Si Si O Si O O O O O O O O O Si O Si Si Si Si O O O O O O O O Si Si O O O O Si Si O O Si O O O O Si O O Hf O Hf O O O O O O O Hf Hf O Hf O O O O O O O O O O O Hf O Hf O O O Hf Hf O Hf O Hf O O O O Hf O O O O O Hf Hf Hf O Hf O Hf O O O O O Hf Hf O Hf Hf Hf O Hf O Hf O Ba Mg O Mg O Ba O O O O O O O Ba Ba Mg Ba Ba O Mg Mg O Mg O", "tags": "100110101110011100010110001110011100100000011001011110001000101100111110121121111111111222122111222222212111222122212121222111112221211222211122111111111111111111111111", "positions_angstrom": [[7.717, 10.294, 10.432], [8.084, 5.656, 6.566], [2.458, 1.23, 7.762], [2.265, 1.855, 13.904], [4.035, 6.289, 9.953], [4.621, 7.228, 5.471], [2.497, 3.041, 9.807], [8.967, 0.831, 7.15], [3.529, 7.991, 12.104], [5.336, 9.231, 13.931], [1.646, 2.278, 11.005], [7.81, 8.662, 6.768], [7.625, 8.585, 8.401], [8.708, 7.483, 10.564], [3.139, 6.666, 11.298], [6.69, 9.267, 9.589], [8.011, 5.58, 8.194], [2.859, 3.557, 5.733], [8.404, 7.239, 6.239], [5.507, 9.057, 15.521], [5.014, 1.647, 7.209], [8.602, 9.086, 12.879], [1.379, 0.68, 14.616], [6.356, 9.006, 6.136], [0.539, 3.223, 7.931], [4.599, 8.04, 7.934], [5.51, 2.115, 11.286], [8.757, 5.197, 10.719], [6.97, 8.314, 15.793], [5.016, 5.669, 5.885], [3.93, 6.607, 8.361], [5.998, 8.304, 10.587], [1.241, 7.383, 9.173], [2.797, 5.458, 12.301], [9.648, 1.973, 6.202], [4.716, 5.544, 7.463], [1.107, 1.102, 9.986], [10.43, 6.488, 8.918], [6.643, 5.344, 5.801], [5.637, 10.237, 8.724], [2.336, 6.854, 8.118], [2.965, 3.714, 7.345], [6.07, 1.26, 8.356], [10.264, 6.336, 12.688], [10.658, 7.724, 16.573], [10.417, 3.417, 6.412], [4.815, 8.59, 6.405], [8.73, 10.114, 11.705], [9.85, 0.458, 8.445], [10.173, 9.837, 10.998], [6.918, 2.757, 11.976], [5.372, 0.628, 11.906], [1.659, 7.108, 10.683], [3.967, 4.629, 5.138], [7.546, 1.38, 7.709], [0.984, 8.976, 9.01], [7.854, 2.125, 13.157], [3.644, 0.997, 6.62], [3.87, 9.921, 6.19], [9.304, 4.615, 6.181], [4.387, 3.148, 11.559], [1.226, 3.705, 5.43], [8.905, 6.273, 9.438], [8.898, 6.467, 11.879], [8.76, 9.914, 6.363], [3.258, 1.998, 5.373], [0.304, 10.294, 9.583], [9.862, 8.691, 15.513], [6.044, 2.167, 9.682], [7.703, 6.494, 13.01], [2.19, 1.429, 12.26], [2.073, 2.758, 8.297], [6.468, 8.049, 18.762], [3.485, 8.859, 22.711], [10.541, 1.257, 20.169], [7.487, 3.248, 18.31], [1.733, 7.745, 22.996], [5.663, 5.103, 20.159], [1.412, 10.21, 20.219], [10.119, 3.411, 16.377], [5.233, 0.034, 16.123], [4.009, -0.016, 19.576], [7.414, 5.368, 15.945], [2.616, 2.27, 16.607], [3.381, 8.652, 20.323], [3.53, 5.242, 19.265], [10.283, 4.312, 18.87], [10.484, -0.168, 24.099], [8.732, 3.929, 24.525], [5.231, 3.929, 24.533], [5.411, 2.32, 20.831], [8.735, 1.124, 24.474], [1.735, 9.183, 24.523], [3.327, 7.389, 18.882], [8.924, 2.535, 20.844], [0.548, 1.62, 18.318], [10.482, 8.859, 22.71], [8.732, 9.181, 24.525], [5.233, 6.372, 24.476], [3.484, 5.079, 24.101], [10.48, 1.082, 22.514], [3.485, -0.172, 24.102], [1.73, 6.373, 24.468], [9.272, -0.218, 19.846], [1.729, 1.125, 24.472], [10.469, 8.686, 20.031], [10.506, 4.671, 20.779], [4.832, 5.59, 17.545], [6.983, -0.17, 24.101], [3.486, 3.609, 22.71], [8.731, 2.494, 22.999], [8.743, 7.798, 20.832], [6.979, 3.61, 22.712], [3.485, 1.082, 22.519], [5.234, 9.18, 24.528], [3.515, 1.75, 20.359], [6.978, 6.333, 22.519], [1.846, 5.178, 20.423], [6.981, 8.861, 22.709], [1.609, 2.475, 20.91], [10.483, 6.332, 22.515], [8.732, 7.745, 22.999], [6.982, 5.078, 24.103], [1.309, 3.355, 17.463], [3.527, 3.182, 19.044], [8.917, 4.706, 17.381], [5.213, 7.958, 20.943], [6.318, 6.851, 17.2], [1.736, 3.931, 24.525], [3.484, 6.332, 22.518], [5.236, 1.123, 24.478], [2.312, 5.111, 17.638], [8.734, 6.37, 24.469], [7.18, 4.874, 14.082], [7.112, 3.622, 20.183], [10.484, 3.607, 22.71], [5.233, 7.742, 23.0], [1.735, 2.494, 22.998], [10.484, 5.079, 24.098], [1.627, 7.83, 20.939], [7.017, 6.712, 20.254], [7.712, 5.974, 18.47], [5.232, 2.492, 23.002], [6.982, 1.084, 22.518], [9.54, 0.929, 15.869], [5.329, 0.702, 13.986], [8.891, 1.144, 12.345], [5.072, 9.108, 12.028], [5.366, 4.44, 14.207], [1.255, 8.707, 13.317], [8.424, 5.087, 20.74], [1.692, 7.748, 16.03], [8.57, 3.465, 13.733], [1.872, 3.437, 13.906], [3.859, 1.889, 14.22], [4.59, 7.938, 16.269], [7.139, 1.394, 14.373], [5.01, 3.003, 16.507], [6.762, 10.249, 20.152], [0.967, 4.707, 12.696], [8.873, 2.748, 10.038], [2.661, 10.295, 16.972], [10.667, 8.373, 18.104], [3.79, 3.955, 13.166], [3.15, 6.76, 16.885], [0.48, 3.308, 11.388], [8.328, 8.083, 14.454], [9.936, 6.285, 16.658]]}, "run_times": ["melt and quench of 2 cells with the learned potential PET-MAD, 64 runs (168 atoms): 2,081 to 5,093 s each on 4 vCPUs (AMD EPYC, Intel Xeon).", "r²SCAN relaxation, 127 runs (168 atoms): 87 to 958 s each on 16 vCPUs (AMD EPYC, Intel Xeon).", "HSE06 single point, 4 runs (168 atoms): 447 to 773 s each on 16 vCPUs (AMD EPYC, Intel Xeon)."]}